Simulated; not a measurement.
{"formula": "ZnInGaSe3S", "space_group": "P1", "property": "relaxed structure and formation energy", "method": {"name": "r²SCAN+rVV10", "program": "dft", "known_error": "On compounds with a large volume per atom in our tests, it missed measured formation enthalpies by 0.06 eV per atom and volumes by 1.7% on average. Its competing phases and elements may have used one too. Put on one zero, their energies agreed within 0.13 meV per atom in nine of ten, but about one magnetic run in fifty ended in another state."}, "notes": ["A learned potential took the relaxation's first steps, and DFT finished it. No distortion of lower symmetry was looked for, except any that an order of spins or orbitals brings, so the crystal may be unstable against one.", "The hull is built from a list of measured and predicted phases of these elements, in the same method. Most of those were relaxed by a learned potential and then loosely by DFT, which in a few left the potential's cell as it was.", "A label such as Se1 counts that element's sites, in the structure's order.", "Our list of phases has no other structure of this formula, so none was compared.", "The gap in r²SCAN+rVV10 is typically 20 to 30% too narrow, by our tests."], "values": {"formation_energy_eV_per_atom": -0.77, "energy_above_hull_meV_per_atom": 12, "cohesive_energy_eV_per_atom": 3.42, "band_gap_eV": 1.9, "gap_is_direct": true, "least_direct_gap_eV": 1.9, "density_g_per_cm3": 4.99, "volume_Å3_per_atom": 24.68, "magnetic_order": "none", "dimensions_of_bonding": 3, "is_polar": true, "nearest_neighbours_Å": {"Ga–S": 2.29, "Zn–S": 2.34, "Ga–Se": 2.41, "In–S": 2.49}, "neighbours": {"Zn": "1 S at 2.34 Å and 3 Se (2 at 2.45 and 1 at 2.46 Å) [ZnSSe₃ tetrahedron, angles 103 to 115°]", "In": "1 S at 2.49 Å and 3 Se at 2.59 Å [InSSe₃ tetrahedron]", "Ga": "1 S at 2.29 Å and 3 Se (2 at 2.41 and 1 at 2.42 Å) [GaSSe₃ tetrahedron, angles 104 to 119°]", "Se1, Se2 and Se3": "1 Ga at 2.41 to 2.42 Å, 1 Zn at 2.45 to 2.46 Å and 1 In at 2.59 Å", "S": "1 Ga at 2.29 Å, 1 Zn at 2.34 Å and 1 In at 2.49 Å"}, "shortest_distances_of_other_pairs_Å": {"Zn–Ga": 3.81, "In–Ga": 3.84, "Zn–In": 3.89}, "lowest_mixture_of_other_formulas": [{"formula": "ZnIn2Se4", "space_group": "I-4", "share_of_atoms": 0.5, "formation_energy_eV_per_atom": -0.737, "structure_is_from": "the Materials Project"}, {"formula": "ZnGa2S4", "space_group": "I-4", "share_of_atoms": 0.25, "formation_energy_eV_per_atom": -0.893, "structure_is_from": "the Materials Project"}, {"formula": "ZnGa2Se4", "space_group": "I-4", "share_of_atoms": 0.25, "formation_energy_eV_per_atom": -0.76, "structure_is_from": "the Materials Project"}], "energy_above_that_mixture_meV_per_atom": 12}, "structure": {"cell": {"a": 5.647, "b": 5.648, "c": 6.715, "alpha": 65.14, "beta": 65.15, "gamma": 89.31}, "sites": [["Zn", "1a", 0, 0, 0], ["In", "1a", 0.5076, 0.4884, 0.004], ["Ga", "1a", 0.7571, 0.2443, 0.5103], ["Se", "1a", 0.1151, 0.0817, 0.2824], ["Se", "1a", 0.3762, 0.8862, 0.725], ["Se", "1a", 0.6166, 0.6255, 0.2828], ["S", "1a", 0.8935, 0.3619, 0.739]], "relaxed_in": "r²SCAN+rVV10", "before_relaxation": {"source": "a calculated one from the Open Quantum Materials Database", "space_group": "P1", "cell": {"a": 5.722, "b": 5.726, "c": 6.802, "alpha": 65.22, "beta": 65.18, "gamma": 89.23}, "sites": [["Zn", "1a", 0, 0, 0], ["In", "1a", 0.5084, 0.4886, 0.0033], ["Ga", "1a", 0.7578, 0.2453, 0.5098], ["Se", "1a", 0.117, 0.0821, 0.2822], ["Se", "1a", 0.378, 0.8867, 0.7234], ["Se", "1a", 0.6158, 0.6264, 0.283], ["S", "1a", 0.894, 0.3623, 0.7388]]}}, "notes_on_the_results": {"notes": ["Through its 3 Se and 1 S, Zn shares corners with 4 In and 4 Ga. Through its 3 Se and 1 S, In shares corners with 4 Zn and 4 Ga. Through its 3 Se and 1 S, Ga shares corners with 4 Zn and 4 In.", "The formation energy is relative to hcp Zn, fcc In, α-Ga, trigonal Se and orthorhombic S₈.", "No moments survive from a start with parallel spins.", "The band gap is direct, at Γ."]}, "run_times": {"relaxation_and_ground_state": ["The learned potential PET-MAD, first guess at the structure, which DFT may not use (7 atoms): 16 s on 4 vCPUs (AMD EPYC).", "r²SCAN+rVV10 single point (7 atoms, 4×4×4 k-mesh, spin-polarised): 39 s on 4 vCPUs (AMD EPYC).", "r²SCAN+rVV10 single point (7 atoms, 294 k-points): 12 s on 16 vCPUs (AMD EPYC).", "r²SCAN+rVV10 relaxation (7 atoms, 4×4×4 k-mesh, 6 steps): 13 s on 16 vCPUs (AMD EPYC).", "r²SCAN+rVV10 single point with band energies (7 atoms, 4×4×4 k-mesh, bands at 202 k-points): 17 s on 16 vCPUs (AMD EPYC).", "r²SCAN+rVV10 single point with band energies (7 atoms, 4×4×4 k-mesh, bands at 7 k-points): 21 s on 4 vCPUs (AMD EPYC).", "Together these used 16 vCPU-minutes."]}}